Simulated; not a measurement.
{"step": "N–H → bare N + H on a nearby anion", "site": "a dangling bond on N, backed by three Ga", "place": "0.9 Å into the GaN from interface 2, the N face, (000-1), of GaN under SiO₂", "stack": "SiO₂ on the polar faces of GaN", "series": ["the step X–H → bare X + H on a nearby anion (X is the site's own atom), at the dangling bonds in a stack of SiO₂ on the polar faces of GaN"], "model": "The clean cell has 266 atoms and is 11.5 × 11.5 Å in the plane. It repeats 12 Å of GaN and 13 Å of amorphous SiO₂, with no vacuum. In the plane the GaN has r²SCAN's lattice constant (a = 3.184 Å). The film is one small, fully bonded network of about 2.3 g/cm³, which stands in for the glass. Interface 1 has 12 Ga–O bonds to the film. Interface 2 has seven N–Si and four N–Ga bonds to the film, with four Ga atoms in the film beside it. Both faces' bonding was chosen by counting electrons, to fill every bond and to offset the crystal's polarisation. The cell has one threefold Ga atom and three threefold O atoms. The cell is one of 48 networks that were annealed by switching bonds under a model of springs, with six H atoms on chosen sorts of site. The learned potential PET-MAD relaxed the lowest, and r²SCAN chose among eight for a low energy, a clean gap, a small field in the channel and a usual density. The cell was aged until 47 anneals and pushes with PET-MAD proposed nothing that r²SCAN put 0.01 eV lower. r²SCAN then relaxed its atoms and its period. A real interface has many local structures, and this is only one.", "method": "Plane-wave PAW DFT in our DFT code, with waves that fade out about a cutoff of 510 eV and end at 561, the one k-point (¼, ¼, ¼) and 0.01 eV of Gaussian smearing. A model of springs sketched routes for this step, with its possible partners and the sides from which they meet. A learned potential followed those, and proposed 3 routes. The meta-GGA r²SCAN took a single point at each one's top, and relaxed the ends of each, with all atoms free in a fixed lattice. It ran a climbing-image nudged elastic band of five inner images on 2 of them, and the one with about the lowest top is given, with a preference for the named bonds and for low ends. The screened hybrid HSE06 then relaxed that route's ends and band again. The values in the double range-separated hybrid HISS are single points on HSE06's structures. The values in the GGA RPBE are single points on r²SCAN's structures. The periodic images of each stage's fitted dipole are removed by this study's own model of layered dielectrics. Every functional's start, top and end were solved with a search for lower electronic states. This is one step at one site of one model, and another mechanism can be lower. The energies have no vibrations, tunnelling or temperature.", "known_errors": "Against 10 measured activation energies of H₂'s reaction with dangling bonds and of the H's loss, with zero-point terms, HSE06 was 0.35 eV off on average (16% of their size). That missed our marks, but beat predicting no change between like cases. The others' mean misses were: HISS 0.36 eV (17%), r²SCAN 0.39 eV (18%). At the Si and Ge of a channel, its barriers counted from H₂ in the gas were on average 0.33 eV too low (21%), and its energies to free an H atom 0.48 eV too high (18%). Some of the measured barriers count from H₂ dissolved in the oxide, which could move that first error by 0.1 eV (6%) either way. Those are all in Si, SiGe, SiC or SiO₂, and no other material's, passivant's or step's energy was checked. In 162 cases drawn at random, a wider search from another seed found a top over 0.1 eV lower in r²SCAN for 11, by up to 1.05 eV (65% of its barrier). In 124 cases, VASP's r²SCAN barrier on the same structures differed by 0.01 eV on average (0.9%).", "notes": ["In r²SCAN another route's end, with the products placed otherwise, lies 0.22 eV under this one's, so the barrier from there is that much higher."], "conventions": "The reaction energy is the end's less the start's. Each is this route's own local minimum, with the reactants or the products side by side, and their lowest form can lie well under it. Atoms keep their numbers in the clean stack, but for added ones and the site's own H, which follow those, and z runs across the layers. Each near atom is given in one periodic image, so a bond may cross the cell's edge. An IAO charge is an atom's charge in our DFT code's intrinsic atomic orbitals.", "bonds_in_HSE06": {"broken": ["N7–H267"], "formed": ["O159–H267"]}, "barrier_eV": {"HSE06": 1.11, "HISS": 1.23, "r²SCAN": 1.09, "RPBE": 1.02}, "reverse_barrier_eV": {"HSE06": 0.13, "HISS": 0.19, "r²SCAN": 0.13, "RPBE": 0.11}, "reaction_energy_eV": {"HSE06": 0.98, "HISS": 1.04, "r²SCAN": 0.96, "RPBE": 0.91}, "agreement_of_the_functionals": {"spread_of_the_barrier": "0.21 eV, or 19% of HSE06's barrier", "all_give_the_reaction_energy_one_sign": true}, "paths": {"HSE06": {"distance_along_it_angstrom": [0.0, 0.37, 0.78, 1.14, 1.56, 2.02, 2.44], "uncorrected_energy_eV": [0.0, 0.1, 0.61, 1.11, 1.06, 1.01, 0.98], "lengths_angstrom": {"N7–H267": [1.03, 1.03, 1.14, 1.53, 1.94, 2.36, 2.75], "O159–H267": [2.18, 1.92, 1.51, 1.11, 1.0, 0.98, 0.97]}}, "r²SCAN": {"distance_along_it_angstrom": [0.0, 0.35, 0.79, 1.16, 1.58, 2.02, 2.4], "uncorrected_energy_eV": [0.0, 0.08, 0.61, 1.09, 1.04, 0.99, 0.96], "lengths_angstrom": {"N7–H267": [1.03, 1.04, 1.14, 1.55, 1.96, 2.37, 2.72], "O159–H267": [2.19, 1.95, 1.51, 1.11, 1.01, 0.98, 0.98]}}}, "hydrogen's_vibrations_in_r²SCAN": {"moving_atoms_with_all_others_held": ["H267"], "harmonic_modes_per_cm": {"start": [983, 1051, 3226], "top": [617, 1351, 1462], "end": [445, 954, 3460]}, "note": "The top's unstable mode needs atoms that are held here, so it isn't among these, and the top's zero-point term keeps a mode too many.", "zero_point_energy_to_add_eV": {"barrier": {"H": -0.113, "D": -0.08}, "reverse_barrier": {"H": -0.089, "D": -0.063}, "reaction_energy": {"H": -0.025, "D": -0.018}}}, "rates": {"about": "Estimates as (kT/h) exp(−barrier/kT), with any zero-point term above, and with no entropy or tunnelling. They are for atoms that already lie as at that end, so the supply of a reactant isn't in them. A barrier under 0.15 eV has none, nor has a path with no top between its ends, or an end that is held or that lies over a dip. The isotope ratio is from the harmonic partition functions of the modes above. An error of 0.1 eV is a factor of 18 at 125 °C, and of 6 at 400 °C.", "forward at 125 °C": {"log10_per_second": {"HSE06": 0.3, "HISS": -1.2, "r²SCAN": 0.6, "RPBE": 1.4}, "spread_in_decades": 2.6, "rate_over_that_with_D_for_every_moving_H": 2.5}, "forward at 400 °C": {"log10_per_second": {"HSE06": 5.7, "HISS": 4.8, "r²SCAN": 5.8, "RPBE": 6.4}, "spread_in_decades": 1.6, "rate_over_that_with_D_for_every_moving_H": 1.6}}, "electrons_in_HSE06": {"gap of GaN, eV": 3.21, "start": {"iao_charges": {"H267": 0.33, "N7": -0.83, "O159": -0.88}}, "top": {"iao_charges": {"H267": 0.37, "N7": -0.9, "O159": -0.76}, "localised orbitals over the valence edge of GaN": [{"eV": -0.16, "spin": "both", "filling": 1.0, "largest_shares": {"N7": 0.23, "N40": 0.06, "N34": 0.04, "N35": 0.04}}]}, "end": {"iao_charges": {"H267": 0.45, "N7": -0.93, "O159": -0.73}, "localised orbitals over the valence edge of GaN": [{"eV": 0.55, "spin": "both", "filling": 1.0, "largest_shares": {"N7": 0.6}}]}}, "ends_in_HSE06": {"start": [{"atom": "H267", "bonds_angstrom": {"N7": 1.025}}, {"atom": "N7", "bonds_angstrom": {"H267": 1.025, "Ga25": 1.926, "Ga19": 1.927, "Ga20": 1.927}, "bond_angles_degrees": [102.3, 108.2, 109.1, 111.7, 112.2, 112.8]}, {"atom": "O159", "bonds_angstrom": {"Si208": 1.582, "Ga157": 1.821}, "bond_angles_degrees": [118.6]}], "end": [{"atom": "H267", "bonds_angstrom": {"O159": 0.973}}, {"atom": "N7", "bonds_angstrom": {"Ga19": 1.845, "Ga25": 1.854, "Ga20": 1.855}, "bond_angles_degrees": [111.9, 112.2, 113.6]}, {"atom": "O159", "bonds_angstrom": {"H267": 0.973, "Si208": 1.663, "Ga157": 1.96}, "bond_angles_degrees": [115.3, 119.1, 121.5]}]}, "near_atoms_in_HSE06_angstrom": {"start": {"H267": [-0.11, 0.77, 0.41], "O159": [0.03, -1.02, -0.81], "N7": [-0.08, 0.81, 1.44], "Ga19": [-0.52, -1.0, 1.92], "Si208": [1.13, -2.08, -0.38], "Ga157": [-1.71, -1.54, -0.85], "O171": [-1.72, 1.48, -1.07], "O168": [2.04, 1.46, -1.02], "N14": [0.89, -2.23, 1.39], "Ga25": [1.7, 1.32, 1.97], "N12": [-2.24, -1.47, 1.15], "O166": [2.59, -1.59, -0.79], "Ga20": [-1.4, 2.07, 2.06], "Ga165": [3.1, 0.12, -0.53], "O158": [-2.4, -0.73, -2.29], "Ga169": [-1.15, 3.23, -0.67], "H176": [-3.09, 1.62, 0.49], "O255": [1.0, -3.61, -0.8], "O160": [-1.59, -3.28, -1.21], "N8": [-1.03, 3.76, 1.28], "N34": [-0.53, -1.0, 3.88], "N40": [1.67, 1.32, 3.92], "Ga52": [-0.09, 0.78, 4.54]}, "top, those over 0.1 Å from the start": {"H267": [0.0, 0.0, 0.0], "O159": [-0.01, -0.87, -0.69], "N7": [-0.07, 0.73, 1.34], "Ga157": [-1.83, -1.52, -0.76], "Ga20": [-1.34, 1.99, 1.99]}, "end, those over 0.1 Å from the start": {"H267": [0.15, -0.12, -1.11], "O159": [-0.02, -1.07, -0.98], "Ga157": [-1.9, -1.58, -0.78], "O171": [-1.65, 1.42, -1.19], "O166": [2.55, -1.5, -0.86]}}, "other_routes_in_r²SCAN": ["Its top lies 0.09 eV over the given one's."], "run_times": ["r²SCAN relaxation in our DFT code (266 atoms): 59 s on 16 vCPUs (AMD EPYC).", "r²SCAN single point with a search for lower states in our DFT code, 4 runs (266 atoms): 203 to 368 s each on 16 vCPUs (AMD EPYC, AMD EPYC 9755, Intel Xeon).", "sketches of the reaction's routes from a model of springs: 5 s on 2 vCPUs (AMD EPYC).", "searches for saddles and their ends with a learned potential, and not DFT (266 atoms): 14 s on one shared H100.", "r²SCAN single point in our DFT code, 3 runs (266 atoms): 42 to 126 s each on 16 vCPUs (AMD EPYC, Intel Xeon).", "r²SCAN relaxation of a reaction's end in our DFT code, 6 runs (266 atoms): 63 to 282 s each on 16 vCPUs (AMD EPYC, Intel Xeon).", "r²SCAN elastic band in our DFT code, 2 runs (266 atoms): 909 to 960 s each on 16 vCPUs (AMD EPYC, Intel Xeon).", "HSE06 relaxation in our DFT code (266 atoms): 371 s on 16 vCPUs (AMD EPYC).", "HSE06 single point with a search for lower states in our DFT code (266 atoms): 41 s on one H200.", "HSE06 relaxation of a reaction's end in our DFT code, 2 runs (266 atoms): 407 to 440 s each on 16 vCPUs (AMD EPYC 9755, Intel Xeon 6975P-C).", "HSE06 elastic band in our DFT code (266 atoms): 1,592 s on 32 vCPUs (AMD EPYC).", "HSE06 single point with a search for lower states in our DFT code, 3 runs (266 atoms): 686 to 1,099 s each on 32 vCPUs (AMD EPYC, Intel Xeon).", "HISS single point with a search for lower states in our DFT code, 3 runs (266 atoms): 797 to 996 s each on 32 vCPUs (AMD EPYC, Intel Xeon).", "HISS single point with a search for lower states in our DFT code (266 atoms): 93 s on one H200.", "RPBE single point with a search for lower states in our DFT code, 4 runs (266 atoms): 119 to 166 s each on 16 vCPUs (AMD EPYC, Intel Xeon).", "r²SCAN displacements of hydrogen in our DFT code, 3 runs (266 atoms): 257 to 390 s each on 16 vCPUs (AMD EPYC, AMD EPYC 9755, Intel Xeon)."]}